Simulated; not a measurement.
{"formula": "La2Ir", "space_group": "P4_2/mnm", "property": "orbital make-up of the electronic states", "method": {"name": "r²SCAN, with Löwdin's projections of the states", "program": "our DFT code", "known_error": "In our tests on 61 crystals, our DFT code and VASP agreed within 0.05 eV on a centre and 1 point on a share nine times in ten, but another choice of orbitals often changes a share by 10 to 60% of itself, and typically moves a centre by 0.1 eV, or by 0.3 for an early metal's d and 0.7 for a metal's p."}, "notes": ["Our DFT code projects the states on free atoms' orbitals, made orthogonal by Löwdin's method, and our own script averages over energy, so counts and shares are approximate.", "A shell's centre is the mean energy of the middle 80% of its filled states, over all its element's atoms, and its marks are the means around their 10% and 90% points. Its count includes its share of the bonds, so a formally empty shell has one too.", "Energies are from the Fermi level, and states are counted down to −12 eV, or −17 for La 5d. A shell may have gaps between its marks, so its centre is a mean and needn't be a level. Weight in a distant band can pull a mark far out, and the centre too.", "Densities of states are of both spins, and are converged to about 5%, except beside narrow peaks and in dips. Those at the Fermi level are averaged over about 0.1 eV, so beside a steep edge they take in its tail.", "The rest of the states lies in shells that aren't named, such as most elements' outer s, or in no orbital, as between the atoms. Most metals' empty p shells aren't projected on, so their neighbours' counts and shares take in part of that weight.", "The d shell of La is wide enough to take in part of the neighbours' states, so its weight in the filled states and at the Fermi level can be too high.", "The f shell of La is empty in the free atom, so its count is mixed in from other states, and its weight in the filled states and at the Fermi level depends much on the projection.", "These states are calculated without spin–orbit coupling, which would split Ir 5d."], "caution": "The crystal's structure or ground state is in some doubt; see the notes after the results.", "structure": {"cell": {"a": 6.85, "c": 4.32}, "sites": [["La", "4f", 0.3068, 0.3068, 0], ["Ir", "2a", 0, 0, 0]], "relaxed_in": "r²SCAN", "starting_structure": "a calculated one from the Alexandria database"}, "values": {"filled_shells": {"La 5d": {"electrons_per_atom": 2.0, "centre_eV": -2.19, "lower_mark_eV": -3.7, "upper_mark_eV": -0.3}, "La 4f": {"electrons_per_atom": 0.2, "centre_eV": -2.39, "lower_mark_eV": -3.4, "upper_mark_eV": -0.3}, "Ir 5d": {"electrons_per_atom": 8.0, "centre_eV": -2.91, "lower_mark_eV": -3.5, "upper_mark_eV": -2.3}}, "states_at_the_fermi_level_per_eV_per_atom": 0.76, "mean_states_per_eV_per_atom_in_ranges_from_the_fermi_level": {"−1.5 to 0 eV": 0.64, "−0.3 to 0 eV": 0.7, "0 to 0.3 eV": 0.95, "0 to 1.5 eV": 1.4}, "shares_at_the_fermi_level_percent": {"La 5d": 70, "La 4f": 6, "Ir 5d": 4, "the rest": 19}, "states_at_the_fermi_level_per_eV_per_atom_of_its_element": {"La 5d": 0.8, "La 4f": 0.074, "Ir 5d": 0.1}}, "ground_state": {"method": "r²SCAN", "program": "our DFT code", "energy_above_hull_meV_per_atom": 6, "magnetic_order": "none"}, "notes_on_the_results": {"notes": ["Within 1.5 eV of the Fermi level the density of states, per eV and atom and averaged over about 0.1 eV, is highest (2.11) at +0.70 eV. Within 1.5 eV of the Fermi level it is lowest (0.35) at −0.65 eV.", "The remaining notes are on the crystal's structure and ground state.", "The crystal's relaxation began in space group Pnnm with 6 atoms in the primitive cell, and ended within 0.03 Å of the higher symmetry of space group P4_2/mnm.", "The crystal lies 6 meV per atom above another structure of this formula, one from Alexandria in space group Pnma."]}, "run_times": {"this_property": ["Our DFT code, r²SCAN single point with density of states (6 atoms, 200 k-points, 1,500-point k-mesh for the density of states): 14 s on 16 vCPUs (AMD EPYC)."]}}